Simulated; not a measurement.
{"formula": "Pb2TmSbO6", "space_group": "R-3", "property": "relaxed structure and formation energy", "method": {"name": "r²SCAN", "program": "Our DFT code, and our DFT code for spin–orbit coupling", "known_error": "On compounds of trivalent lanthanides with 4f in the core in our tests, it missed measured volumes by 1.5% and five formation enthalpies by 0.1 eV per atom on average. Its competing phases and elements may have used any of our builds. Put on one zero, their energies agreed within 0.13 meV per atom in nine of ten, but about one magnetic run in fifty ended in another state."}, "notes": ["The values with spin–orbit coupling rest on a further run, with no atom moved. All the others leave it out. In our tests on four compounds of Pb, formation energies lay 0.12 eV per atom below measured enthalpies on average without the coupling, and 0.03 below with it.", "The hull is built from a list of measured and predicted phases of these elements, in the same method. Most of those were relaxed by a learned potential and then loosely by DFT, which in a few left the potential's cell as it was.", "Tm is calculated as trivalent, with its 4f electrons held in the core, so their moment and levels are left out. Its PAW file is pslibrary's, regenerated with an added f projector that was set by agreement with VASP.", "The gap in r²SCAN is usually too narrow, unless a real 4f level lies inside it.", "With spin–orbit coupling a gap in r²SCAN is usually too narrow, so it needn't be nearer the real one than the gap without."], "caution": "Some of these results are doubtful; see the notes after them.", "structure": {"cell": {"a": 5.887, "c": 14.068}, "sites": [["Pb", "6c", 0, 0, 0.2615], ["Tm", "3a", 0, 0, 0], ["Sb", "3b", 0, 0, 0.5], ["O", "18f", 0.0266, 0.4532, 0.2504]], "relaxed_in": "r²SCAN", "before_relaxation": {"source": "a calculated one from the Materials Project", "space_group": "R-3", "cell": {"a": 5.906, "c": 14.332}, "sites": [["Pb", "6c", 0, 0, 0.2504], ["Tm", "3a", 0, 0, 0], ["Sb", "3b", 0, 0, 0.5], ["O", "18f", 0.0184, 0.4454, 0.2469]]}}, "values": {"formation_energy_eV_per_atom": -2.097, "energy_above_hull_meV_per_atom": 24, "band_gap_eV": 3.34, "gap_is_direct": true, "least_direct_gap_eV": 3.34, "density_g_per_cm3": 9.45, "volume_Å3_per_atom": 14.07, "magnetic_order_without_4f_moments": "none", "formation_energy_with_spin_orbit_eV_per_atom": -2.028, "band_gap_with_spin_orbit_eV": 3.03, "least_direct_gap_with_spin_orbit_eV": 3.03, "dimensions_of_bonding": 3, "is_polar": false, "nearest_neighbours_Å": {"Sb–O": 1.99, "Tm–O": 2.2, "Pb–O": 2.6}, "neighbours": {"Pb": "6 O (3 at 2.60 and 3 at 2.70 Å) [3 more O at 3.13 Å]", "Tm": "6 O at 2.20 Å [TmO₆ octahedron, angles 85 to 95°]", "Sb": "6 O at 1.99 Å [SbO₆ octahedron]", "O": "1 Sb at 1.99 Å, 1 Tm at 2.20 Å and 2 Pb at 2.60 and 2.70 Å"}, "shortest_distances_of_other_pairs_Å": {"Pb–Sb": 3.35, "Pb–Tm": 3.55, "Pb–Pb": 3.95}, "lowest_mixture_of_other_formulas": [{"formula": "Pb4TmSb3O13", "space_group": "R3m", "share_of_atoms": 0.525, "formation_energy_eV_per_atom": -1.828, "structure_is_by_analogy": true}, {"formula": "Tm3SbO7", "space_group": "P-1", "share_of_atoms": 0.275, "formation_energy_eV_per_atom": -3.315, "structure_is_by_analogy": true}, {"formula": "PbO", "space_group": "P4/nmm", "share_of_atoms": 0.2, "formation_energy_eV_per_atom": -1.248, "structure_is_from": "the Materials Project"}], "energy_above_that_mixture_meV_per_atom": 24}, "notes_on_the_results": {"notes": ["DFT reaches this structure both by itself and after a learned potential has taken the relaxation's first steps. Its relaxation looked for no distortion of lower symmetry, except any that an order of spins or orbitals brings. A separate calculation of its harmonic phonons, in the same method, gave an imaginary mode. That may mean that the crystal would distort at 0 K. These values are for the structure as given.", "Through its 6 O, Pb shares a face with 1 Sb, edges with 3 Pb and 3 Tm, and corners with 3 Sb. Through its 6 O, Tm shares edges with 6 Pb, and corners with 6 Sb. Through its 6 O, Sb shares faces with 2 Pb, and corners with 6 Pb and 6 Tm.", "The formation energy is relative to fcc Pb, hcp Tm (with weak ferromagnetic 5d moments in r²SCAN; another order or stacking of that metal may lie slightly lower), rhombohedral Sb and O₂ molecules.", "Another structure of this formula, one from the Materials Project in space group C2/c, lies 7 meV per atom below the crystal. That structure has a formation energy of −2.104 eV per atom and 14.1 Å³ per atom, and is listed with 20 atoms in its primitive cell. On its own mesh of k-points, that structure's gap is 3.3 eV in r²SCAN. The Materials Project or the COD lists a sample in that space group.", "Formation energies here have false steps from one lanthanide to the next. In our tests against measurement, and relative to La₂O₃, the sesquioxides in plain r²SCAN are bound too weakly by 0.4 eV for each Pr, 0.25 for Nd and 0.1 for Sm, and too strongly for Tb to Tm. The steps are smaller in alloys. The energy above the hull mostly cancels these steps. These calculations overstate the lanthanides' contraction. In our r²SCAN tests against measured cells, insulators' volumes were typically 2% too large with Pr or Nd and 1 to 2% too small with Dy to Tm, against 0.5% too large with Y, La or Lu. Tm's empty 4f level may really lie below the conduction band, and narrow the gap.", "No moments survive from a start with parallel spins.", "The band gap is direct, at the zone-boundary point k = (0, 0.5, 1). Here k is in the reciprocal axes of the conventional cell.", "The earlier builds can't add it with PAW files that hold 4f electrons in the core. The two runs' gaps are 3.03 eV with the coupling and 3.34 eV without it, and the gap that is given adds that change to the ground state's own."]}, "run_times": {"relaxation_and_ground_state": ["Our DFT code, r²SCAN single point, 3 runs (10 atoms): from 10 s (4×4×4 k-mesh, spin-polarised) to 19 s (7×7×7 k-mesh) on 4 vCPUs (AMD EPYC), summing to 43 s.", "Our DFT code, r²SCAN relaxation, 2 runs (10 atoms): 10 s (50 k-points, 6 steps) and 18 s (4×4×4 k-mesh, 5 steps) on 4 vCPUs (AMD EPYC).", "Our DFT code, r²SCAN single point with band energies, 2 runs (10 atoms, 4×4×4 k-mesh): 8 s (bands at 23 k-points) and 16 s (bands at 82 k-points) on 4 vCPUs (AMD EPYC).", "Our DFT code, r²SCAN single point with band energies (10 atoms, 50 k-points, bands at 8 k-points): 9 s on 4 vCPUs (Intel Xeon).", "Our DFT code, r²SCAN+SOC single point with band energies (10 atoms, 50 k-points, bands at 8 k-points, with a search for the band edges over many further k-points): 58 s on 4 vCPUs (Intel Xeon).", "Together these used 11 vCPU-minutes."]}}